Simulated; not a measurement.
{"formula": "SbP3Se9", "space_group": "Cc", "property": "Bader charges", "method": {"name": "r²SCAN+rVV10, with Bader's analysis of the density", "program": "our DFT code", "known_error": "In our tests on over 100 crystals, our DFT code's and VASP's mean charges of an element differed by 0.01 e in the median, and by about 0.3 e at most, in perchlorates, where our DFT code's match a calculation with all the electrons."}, "notes": ["Sites are numbered by element in the order of the structure's list, and are given only where an element's atoms differ by 0.05 e or more.", "A Bader charge is not an oxidation state: in a salt it's usually smaller, and in an alloy it also counts how the atoms share the space.", "Our own script averages the atoms' charges, and gives any maximum of the density on a bond between two like atoms of a non-metal or metalloid to those atoms.", "The values leave out spin–orbit coupling.", "The remaining notes are on the crystal's structure and ground state.", "The gap in r²SCAN+rVV10 is typically 20 to 30% too narrow, by our tests."], "caution": "The crystal's structure or ground state is in some doubt; see the notes after the results.", "values": {"mean_charges_e": {"Sb": 0.92, "P": 0.45, "Se": -0.25}, "charges_of_unlike_sites_e": {"P1": 0.5, "P2": 0.38, "P3": 0.49, "Se1": -0.32, "Se2": -0.15, "Se3": -0.39, "Se4": -0.18, "Se5": -0.16, "Se6": -0.35, "Se7": -0.12, "Se8": -0.36, "Se9": -0.24}, "mean_basin_volumes_Å3": {"Sb": 28.6, "P": 16.6, "Se": 33.6}}, "structure": {"cell": {"a": 18.983, "b": 8.988, "c": 11.901, "beta": 129.93}, "sites": [["Sb", "4a", 0, 0.1498, 0], ["P", "4a", 0.0833, 0.3994, 0.8006], ["P", "4a", 0.1617, 0.1481, 0.6993], ["P", "4a", 0.2743, 0.4131, 0.6509], ["Se", "4a", 0.021, 0.4669, 0.5846], ["Se", "4a", 0.1427, 0.3789, 0.4193], ["Se", "4a", 0.1785, 0.0992, 0.2347], ["Se", "4a", 0.1992, 0.229, 0.9154], ["Se", "4a", 0.293, 0.1742, 0.7303], ["Se", "4a", 0.2776, 0.4057, 0.268], ["Se", "4a", 0.3875, 0.4281, 0.6378], ["Se", "4a", 0.4665, 0.1794, 0.2868], ["Se", "4a", 0.5021, 0.3921, 0.8946]], "relaxed_in": "r²SCAN+rVV10", "starting_structure": "a calculated one from the Alexandria database"}, "ground_state": {"method": "r²SCAN+rVV10", "program": "our DFT code", "energy_above_hull_meV_per_atom": 104, "magnetic_order": "none"}, "notes_on_the_results": {"notes": ["The basins leave out 2% of the cell, where the density is under 0.001 electrons per bohr³.", "The remaining notes are on the crystal's structure and ground state.", "The crystal's relaxation moved far from the starting structure."]}, "run_times": {"this_property": ["Our DFT code, r²SCAN+rVV10 single point with Bader charges (26 atoms, 60 k-points): 44 s on 16 vCPUs (AMD EPYC)."]}}